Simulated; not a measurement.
{"formula": "K2NpO2Br4", "space_group": "C2/m", "property": "relaxed structure and formation energy", "method": {"name": "r²SCAN+U (U = 1 eV on Np)", "program": "dft", "known_error": "On 18 oxides and halides of Np and Pu in our tests, each left out of the fit of its elements' energies, it missed measured formation enthalpies by 0.04 eV per atom on average, but, partly against estimated enthalpies, it put some halides 0.05 to 0.27 too low."}, "notes": ["The values with spin–orbit coupling rest on a further run, with no atom moved and the spins started along c. All the others leave it out.", "The hull is built from a list of measured and predicted phases of these elements, in the same method. Most of those were relaxed by a learned potential and then loosely by DFT, which in a few left the potential's cell as it was.", "The energies of the metals with a U, and of O₂, F₂ and Cl₂, each have a shift that is fitted to measured formation enthalpies.", "In our tests on halides, partly against estimated enthalpies, the method favoured trivalent Np too much, by up to 0.25 eV per atom, which bears on the energy above the hull.", "The formation energy is relative to bcc K, Np's fitted energy, O₂'s fitted energy and solid Br₂.", "Our list of phases has no other structure of this formula, so none was compared.", "The moments on neptunium are the spins alone, without the orbital moment, which opposes the spin and is usually as large or larger. The real moments on neptunium, and their order, may be quite different, or they may vanish.", "Neptunium has no stable isotope, so this crystal is radioactive.", "Its gap is called direct or indirect in the zone of the magnetic cell, which is twice as large as the crystal's primitive cell and folds its bands.", "The formation energy isn't corrected for spin–orbit coupling.", "In our tests on NpO₂ and PuO₂, the gap in r²SCAN+U was 0.9 to 1.4 eV too narrow (against the measured gaps in McCleskey et al., J. Appl. Phys. 113, 013515, 2013).", "With spin–orbit coupling a gap in r²SCAN+U is usually too narrow, so it needn't be nearer the real one than the gap without.", "r²SCAN+U can choose the wrong magnetic order, or give one to a crystal that really has none."], "caution": "Some of these results are doubtful; see the notes after them.", "structure": {"cell": {"a": 11.839, "b": 7.842, "c": 5.703, "beta": 89.37}, "sites": [["K", "4i", 0.3498, 0, 0.7451], ["Np", "2a", 0, 0, 0], ["O", "4i", 0.107, 0, 0.2074], ["Br", "8j", 0.1182, 0.2605, 0.7561]], "relaxed_in": "r²SCAN+U (U = 1 eV on Np)", "before_relaxation": {"source": "a calculated one, made by putting other elements into a structure from the Materials Project or the Crystallography Open Database and relaxing it with the learned potential PET-OMat", "space_group": "C2/m", "cell": {"a": 12.071, "b": 7.906, "c": 5.847, "beta": 95.67}, "sites": [["K", "4i", 0.3398, 0, 0.7134], ["Np", "2a", 0, 0, 0], ["O", "4i", 0.1102, 0, 0.227], ["Br", "8j", 0.1116, 0.2593, 0.7801]]}}, "values": {"formation_energy_eV_per_atom": -2.07, "energy_above_hull_meV_per_atom": 54, "band_gap_eV": 1.8, "gap_is_direct": true, "least_direct_gap_eV": 1.8, "density_g_per_cm3": 4.18, "volume_Å3_per_atom": 29.41, "magnetic_order": "antiferromagnetic", "kind_of_order_is_decided_in_this_method": false, "net_moment_μB_per_formula_unit": 0.0, "band_gap_with_spin_orbit_eV": 1.54, "dimensions_of_bonding": 3, "is_polar": false, "nearest_neighbours_Å": {"Np–O": 1.74, "Np–Br": 2.83, "K–Br": 3.42}, "neighbours": {"K": "8 Br at 3.42 to 3.69 Å [KBr₈ cube]", "Np": "2 O at 1.74 Å (180° apart) and 4 Br at 2.83 Å [NpO₂Br₄ octahedron, uneven bonds]", "O": "1 Np at 1.74 Å", "Br": "1 Np at 2.83 Å and 4 K at 3.42 to 3.69 Å"}, "shortest_distances_of_other_pairs_Å": {"K–O": 3.88}, "lowest_mixture_of_other_formulas": [{"formula": "KBr3", "space_group": "Pnma", "share_of_atoms": 0.444, "formation_energy_eV_per_atom": -1.037, "structure_is_by_analogy": true}, {"formula": "NpO2", "space_group": "Fm-3m", "share_of_atoms": 0.333, "formation_energy_eV_per_atom": -3.662, "structure_is_from": "the Materials Project"}, {"formula": "KBr", "space_group": "Fm-3m", "share_of_atoms": 0.222, "formation_energy_eV_per_atom": -1.988, "structure_is_from": "the Materials Project"}], "energy_above_that_mixture_meV_per_atom": 54}, "notes_on_the_results": {"notes": ["DFT reaches this structure both by itself and after a learned potential has taken the relaxation's first steps. No distortion of lower symmetry was looked for, except any that an order of spins or orbitals brings, so the crystal may be unstable against one.", "The lowest orders that were compared lie within 1 meV per magnetic atom of each other, so in this method the crystal would order only below about 10 K, if at all, unless other pairs of spins couple more strongly.", "The magnetic order is undecided, since the lowest states are too close to rank with confidence.", "The gap depends on the order: in r²SCAN+U and on the same k-points, another state, with a net moment of 1.0 μB per formula unit, has a gap that is 0.09 eV narrower.", "Occupations of the f shells' natural orbitals, out of 1 for each spin, with U = 1 eV on Np: Np, majority 1.00, 0.65, 0.31 × 2, 0.12 × 2, 0.04 and minority 0.62, 0.27 × 2, 0.08 × 2, 0.04, 0.00. These 5f orbitals are found without spin–orbit coupling, which would mix them, so the real states are combinations of them.", "The electrons with a U may settle in several states, and this is the lowest that a search found in this cell."]}, "run_times": {"relaxation_and_ground_state": ["The learned potential PET-OMat, first guess at the structure, which DFT may not use (9 atoms): 11 s on 4 vCPUs (AMD EPYC).", "r²SCAN+U single point, 15 runs: from 14 s (9 atoms, 32 k-points, light settings) to 49 s (18 atoms, 16 k-points, spin-polarised, light settings) on 4 vCPUs (Intel Xeon), summing to 8.2 min.", "r²SCAN+U single point, 17 runs (spin-polarised): from 7 s (18 atoms, 24 k-points, light settings) to 33 s (18 atoms, 72 k-points, light settings) on 16 vCPUs, summing to 5.4 min.", "r²SCAN+U search for the lowest filling of the orbitals, 3 runs (spin-polarised, light settings): from 14 s (9 atoms, 12 k-points) to 22 s (18 atoms, 6 k-points) on 4 vCPUs (Intel Xeon), summing to 52 s.", "r²SCAN+U relaxation, 3 runs (spin-polarised): from 14 s (18 atoms, 18 k-points, 2 steps) to 3.0 min (18 atoms, 18 k-points, 10 steps) on 16 vCPUs, summing to 3.8 min.", "r²SCAN+U relaxation, 2 runs (9 atoms, 24 k-points, spin-polarised): 32 s (2 steps) and 2.1 min (8 steps) on 4 vCPUs (Intel Xeon).", "r²SCAN+U single point with band energies, 4 runs (18 atoms, spin-polarised): from 12 s (12 k-points, bands at 13 k-points) to 2.0 min (120 k-points, bands at 67 k-points) on 16 vCPUs, summing to 4.4 min.", "r²SCAN+U+SOC single point with band energies, 2 runs (18 atoms, 12 k-points): 3.0 min (bands at 13 k-points) and 16 min (with a search for the band edges over many further k-points) on 16 vCPUs.", "Together these used 9.4 vCPU-hours."]}}